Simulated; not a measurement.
{"formula": "Ba2TiSi2O8", "space_group": "P4bm", "property": "point defect", "of": {"defect": "Ti on Si's site"}, "method": {"name": "r²SCAN supercell at one k-point, searched from several starting structures in PBEsol, corrected for its size, and set against HSE06's band edges", "program": "VASP 6.6.1, with our DFT code for the band edges and the permittivity, and pydefect 0.10.1 for the correction", "known_error": "This sort of defect wasn't checked systematically, but donors' levels deeper than 0.1 eV were 0.4 eV from measured ones on average, and anion vacancies' 0.6 eV, and localised holes were up to 0.8 eV too deep; formation energies were 0.5 eV off for Schottky and Frenkel pairs, nearly all in halides, and a like calculation of neutral oxygen vacancies was 0.8 eV off."}, "notes": ["Charges from +2 to −2 were calculated, in a supercell of 52 atoms whose images lie 10.0 Å apart. There, at one mean-value k-point, away from Γ, VASP relaxed 21 defect structures with PBEsol, and then, with r²SCAN, the best at each charge that the defect held. A relaxation stops, often at its first step in the second functional, once it is predicted to gain under 4 meV more in the first or 8 meV in the second, and that gain is counted. One that runs out of steps may have up to 50 meV left. The size correction (after Kumagai and Oba) uses a static permittivity of 8.1 to 16.4 by axis.", "The remaining notes are on the crystal's structure and ground state.", "In a wide-gap oxide of Ti, V, Nb, Ta, Mo or W, the gap in r²SCAN is typically 0 to 15% below the measured edge of absorption, by our tests."], "caution": "Some of these results are doubtful; see the notes after them.", "values": {"host_band_gap_eV": 5.85, "stable_charges": [2, 1, 0, -1], "further_charges_may_be_stable": true, "transition_levels": [{"charges": "+2/+1", "above_valence_band_eV": null, "below_conduction_band_eV": null}, {"charges": "+1/0", "above_valence_band_eV": 0.99, "below_conduction_band_eV": 4.86, "kind": "hole localised at the defect"}, {"charges": "0/-1", "above_valence_band_eV": 5.13, "below_conduction_band_eV": 0.72}], "formation_energy_with_fermi_level_at_valence_band_top_eV": {"+2": -0.46, "+1": -0.13, "0": 0.86, "-1": 6.0, "-2": 11.87}, "formation_energy_with_fermi_level_in_mid_gap_eV": 0.86, "growth_for_these_energies": {"favours_the_defect": "most", "chemical_potentials_from_elements_at_0_K_eV": {"Ti": -2.37, "Si": -1.65}, "in_equilibrium_with": ["solid Ba₄Ti₁₃O₃₀ from the Materials Project", "solid BaTiO₃ from the Materials Project"]}, "opposite_growth": {"chemical_potentials_from_elements_at_0_K_eV": {"Ti": -1.38, "Si": -0.21}, "in_equilibrium_with": ["solid Ba₂Si₃O₈ from the Materials Project"], "adds_to_formation_energy_eV": 0.45}, "unpaired_electrons": {"+2": 0, "+1": 1, "0": 0, "-1": 1}, "capture_of_a_carrier": {"charge_before": 1, "captures": "electron", "zero_phonon_line_eV": 4.85, "relaxation_energy_eV": 1.39, "mean_phonon_energy_meV": 72, "huang_rhys_factor": null, "classical_barrier_to_nonradiative_capture_eV": 2.17, "emission_peak_if_radiative_eV": 3.47, "emission_width_at_300_K_eV": 0.79}}, "structure": {"cell": {"a": 8.552, "c": 5.214}, "sites": [["Ba", "4c", 0.1731, 0.6731, 0], ["Ti", "2a", 0, 0, 0.4596], ["Si", "4c", 0.3719, 0.8719, 0.4831], ["O", "2a", 0, 0, 0.7833], ["O", "2b", 0.5, 0, 0.3673], ["O", "4c", 0.3736, 0.8736, 0.7884], ["O", "8d", 0.0772, 0.2073, 0.3518]], "relaxed_in": "r²SCAN", "starting_structure": "a measured one from the Crystallography Open Database"}, "ground_state": {"method": "r²SCAN", "program": "our DFT code", "energy_above_hull_meV_per_atom": 0, "magnetic_order": "none"}, "notes_on_the_results": {"notes": ["Aligned by the mean electrostatic potential, HSE06's valence-band top lies 0.80 eV below r²SCAN's, and its conduction-band bottom 0.70 eV above r²SCAN's, whose gap is 4.36 eV with the supercell's settings. Unless it is said below, a deep level stays put while those edges move, so its depth changes by that edge's shift.", "The level (+2/+1) isn't settled, since if the localised hole comes out too deep, it comes out too near the valence band. The crossing (+2/0) doesn't depend on that, and lies 0.66 eV above the valence-band top. At the level (+1/0) the hole is localised on a single O (one with 2 Ba, 1 Si and 1 Ti neighbours). Its energy is taken from the orbital that it empties, in the distorted cell with that orbital filled, since r²SCAN would spread it out, and moves with the valence-band top from r²SCAN to HSE06.", "At a charge of 0, it has 4 O at 1.76 to 1.85 Å, where Si had 4 O at 1.59 to 1.66 Å. At a charge of −1, with one unpaired electron and 87% of the atoms' spin on three Ti, it has 4 O at 1.77 to 1.88 Å, where Si had 4 O at 1.59 to 1.66 Å. At a charge of +2, it has 5 O at 1.75 to 1.99 Å, where Si had 4 O at 1.59 to 1.66 Å, and lies 0.3 Å off the site, and 4 O atoms have moved 1.0 to 1.3 Å off their sites, and two O have formed a bond of 1.47 Å. At a charge of +1 the defect has the localised hole. 58% of its orbital is on one O, with 24% in all on two more O and 6% on one Ti nearby. The first O's bond to Si, of 1.63 Å, lengthens by 0.04 Å, its bond to Ti, of 1.96 Å, lengthens by 0.09 Å, and its 2 bonds to Ba, of 2.85 to 2.94 Å, change by between −0.04 and +0.38 Å. The O moves 0.24 Å relative to those neighbours. Farther out, one O at 2.57 Å moves most, by 0.61 Å.", "At a charge of +1 the defect can capture an electron from the conduction-band bottom, which frees 4.85 eV. The atoms then move, by 7.9 amu^½ Å in mass-weighted distance, and give 1.39 eV to phonons, so the emission peaks at 3.47 eV. Of that relaxation, 0.45 eV is the correction for the cell's size, mostly for the ions' polarisation beyond it. The motion and its forces are only those within the cell. By the forces that set off that motion, the phonons' mean energy is 72 meV, and so the Huang–Rhys factor is 19. That makes the band 0.74 eV wide at half its height in the cold, and 0.79 eV at 300 K. The two states' parabolas cross 2.2 eV up, which is the classical barrier to capture without light. Any error in HSE06's gap passes into these energies. Stiff modes rule the phonons' mean energy, and far softer ones the atoms' motion, so that Huang–Rhys factor can't be trusted. The electron is taken from its band's edge, though by this method it first traps itself in this crystal, by 1.14 eV, which would lower the zero-phonon line by as much. In our tests in GaN, this method's emission peaks were 0.15 to 0.9 eV too low.", "Where Ti has a partly filled d or f shell, its levels are less sure, since r²SCAN misplaces such a shell. At a charge of −2 a state with two unpaired electrons lay lowest in PBEsol, but had some of its charge in a band. So the one that was kept, with no unpaired electrons, may be an excited state, and that charge more stable than it seems.", "By this method a hole also traps itself in the perfect crystal, by 0.80 eV, so no more than the rest of its depth binds it to the defect.", "These numbers aren't settled, and are only for information. Counted from the valence-band top, the runs put the level (+2/+1) at 0.33 eV.", "O₂ is taken as no richer than at 1000 K and 1 bar, and all else is at 0 K. With the Fermi level less than 0.23 eV above the valence-band top its energy is below zero, so it would form until it had pushed the Fermi level back.", "By this method, the last electron at a charge of −1 is bound hardly more deeply, if at all, than one that traps itself in the perfect crystal, which gains 1.14 eV with its self-interaction avoided. So it may belong or pass to the host, and that charge may not be stable. Each charge's spin was chosen at a k-point that splits degenerate levels, and in PBEsol unless another came close there, so a higher one may be the true one. An electron that might trap itself beside it wasn't sought. This Ti has no valence electron left to give once the defect's charge is 0, so at +2 the further holes are on the host's atoms. Only the nearest neighbours are listed, so longer bonds may be left out. In such a compound of Ti, HSE06's gap may be too wide as well as too narrow, and the levels' depths err with it. The edges' error also passes into the formation energies of charged states, and of those with a shallow or localised carrier."]}, "run_times": {"this_property": ["Our DFT code, r²SCAN single point (26 atoms, 24 k-points): 9 s on 4 vCPUs (Intel Xeon 6975P-C).", "Our DFT code, HSE06 single point with band energies (26 atoms, 16 k-points, bands at 5 k-points): 2.0 min on 16 vCPUs (AMD EPYC).", "Our DFT code, r²SCAN single point with band energies (26 atoms, 54 k-points, bands at 4 k-points): 25 s on 4 vCPUs (Intel Xeon 6975P-C).", "Our DFT code, r²SCAN DFPT Γ-point phonons, permittivity and Born charges with their ground state (26 atoms, 24 k-points, further k-points of its own for the field's response): 98 s on 16 vCPUs (AMD EPYC).", "pydefect, finite-size charge corrections, 31 runs: 2 to 3 s each on 4 vCPUs, summing to 69 s.", "Its runs, timed or not, include those on the perfect crystal, and any on an element, but not those behind its hull of competing phases."]}}